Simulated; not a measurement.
{"formula": "La12Ga6C", "space_group": "R-3", "property": "electric field gradients and quadrupole couplings", "method": {"name": "r²SCAN", "program": "dft", "known_error": "In our tests on 74 crystals, none a known magnet or with a U, 83 quadrupole couplings lay typically 10% from the measured ones, but small ones can be far off, and in four salts with nearly degenerate d orbitals Fe's Mössbauer splittings were mostly 1.6 to 3 times too large."}, "notes": ["The gradients are for atoms at rest. Vzz is the tensor's principal value of largest size. A coupling is the size of eQVzz/h, for the isotope's tabulated quadrupole moment Q (Stone, IAEA, INDC(NDS)-0833, 2021). A site's number counts its element's sites in the structure's order.", "The gradients are those of the magnetic state, whose order, uneven filling of the orbitals or slight distortion can give a site a gradient or an asymmetry that the structure's symmetry forbids. Where it makes a site's atoms differ, the largest is given. An NQR line leaves out the hyperfine field of that order, which would split it."], "caution": "Some of these results are doubtful; see the notes after them.", "structure": {"cell": {"a": 12.231, "c": 13.58}, "sites": [["La", "18f", 0.0392, 0.2064, 0.3874], ["La", "18f", 0.0501, 0.8597, 0.8879], ["Ga", "18f", 0.0111, 0.4096, 0.261], ["C", "3a", 0, 0, 0]], "relaxed_in": "r²SCAN", "starting_structure": "a calculated one from the Alexandria database"}, "values": {"sites": {"La1": {"Vzz_1e21_V_per_m2": -13.9, "asymmetry": 0.55, "isotope": "139La", "quadrupole_coupling_size_MHz": 69.3, "highest_NQR_line_MHz": 14.4}, "La2": {"Vzz_1e21_V_per_m2": -11.8, "asymmetry": 0.38, "isotope": "139La", "quadrupole_coupling_size_MHz": 58.9, "highest_NQR_line_MHz": 12.4}, "Ga": {"Vzz_1e21_V_per_m2": 5.39, "asymmetry": 0.92, "Vzz_axis": "at 59° to its shortest bond (to La)", "isotope": "69Ga", "quadrupole_coupling_size_MHz": 22.3, "highest_NQR_line_MHz": 12.6}, "C": {"Vzz_1e21_V_per_m2": 0.06, "asymmetry": 0.0}}}, "ground_state": {"method": "r²SCAN", "program": "dft", "energy_above_hull_meV_per_atom": 72, "magnetic_order": "ferromagnetic", "kind_of_order_is_decided_in_this_method": false}, "notes_on_the_results": {"notes": ["By Löwdin's projections, Ga's p orbital along the axis of Vzz holds 0.77 electrons, and the two across it 0.81 each on average. These counts move charge from anions to cations, so they compare only between sites with like neighbours, and to about 0.03 electron. In our tests an imbalance of under 0.2 electron followed the gradient poorly.", "At La1, La2 and C, a coarser mesh of k-points may change the gradient by up to a quarter, or by 0.04 × 10²¹ V/m² where it is small.", "Where the asymmetry is near 1, Vzz's sign and axis say little.", "The remaining notes are on the crystal's structure and ground state.", "The magnetic order is undecided, since a rougher run with opposed spins, which are slight within the atomic spheres, ended near or below parallel spins and wasn't followed up. DFT often gives a metal weak moments that the real one lacks, so this one's may not be real."]}, "run_times": {"this_property": ["r²SCAN single point with electric field gradients, 2 runs (19 atoms, spin-polarised): 3.1 min (160 k-points) and 4.3 min (324 k-points) on 16 vCPUs (Intel Xeon).", "r²SCAN single point (19 atoms, 160 k-points, spin-polarised): 3.2 min on 16 vCPUs (Intel Xeon).", "Together these used 2.9 vCPU-hours."]}}